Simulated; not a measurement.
{"formula": "K2CeCdO4", "space_group": "P2/m", "property": "band gap", "method": {"name": "HSE06, without phonons or spin–orbit coupling, but for the values that name the coupling", "program": "dft", "known_error": "In our three tests on gaps that end in an empty f level, HSE06 without spin–orbit coupling lay 0 to 1.1 eV above the measured optical gap."}, "notes": ["Coordinates of k are in the reciprocal axes of the conventional cell."], "structure": {"cell": {"a": 5.881, "b": 3.546, "c": 6.525, "beta": 108.47}, "sites": [["K", "1a", 0, 0, 0], ["K", "1e", 0.5, 0.5, 0], ["Ce", "1f", 0, 0.5, 0.5], ["Cd", "1g", 0.5, 0, 0.5], ["O", "2m", 0.214, 0, 0.6962], ["O", "2n", 0.2534, 0.5, 0.3094]], "relaxed_in": "r²SCAN", "starting_structure": "a calculated one from the Alexandria database"}, "values": {"band_gap_eV": 3.82, "gap_type": "indirect", "valence_top_at": "zone-boundary point k = (0.5, 0, 0)", "conduction_bottom_at": "zone-boundary point k = (0, 0, 0.5)", "least_direct_gap_eV": 3.87, "least_direct_gap_at": "zone-boundary point k = (0.5, 0, 0)", "band_gap_with_spin_orbit_eV": 3.75}, "ground_state": {"method": "r²SCAN", "program": "dft", "energy_above_hull_meV_per_atom": 23, "band_gap_eV": 2.25, "magnetic_order": "none"}, "notes_on_the_results": {"notes": ["The gap with spin–orbit coupling is HSE06's, less the 0.07 eV that the coupling takes from the gap in r²SCAN on this structure."]}, "run_times": {"this_property": ["HSE06 single point with band energies (8 atoms, 80 k-points, bands at 5 k-points): 76 s on 16 vCPUs (Intel Xeon).", "r²SCAN+SOC single point with band energies (8 atoms, 80 k-points, with a search for the band edges over many further k-points): 13 s on 16 vCPUs (Intel Xeon).", "Together these used 24 vCPU-minutes.", "Of these, the runs added for a study of the band edges with spin–orbit coupling (methods run: r²SCAN+SOC) used 3.5 vCPU-minutes.", "A calculation may also rest on runs that weren't added for it."]}}